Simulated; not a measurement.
{"what": "Modifying a surface, as before an etch: OH replaced by Br, on hydroxylated MgO(111), with 13.1 bridging OH per nm²", "coverage": "1 exchange in the cell, which is 1.1 per nm², or 1/12 for each (1×1) cell of the unreconstructed face", "series": "The coverage changes, through 1, 3, 6, 9 and 12 in the cell.", "method": "Plane-wave PAW DFT in our DFT code, with a smooth cutoff centred on 570 eV, a Γ-centred 2×2 mesh, a dipole correction, and Gaussian smearing of 0.02 eV, extrapolated to zero. Slabs and gases were relaxed in r²SCAN+rVV10. RPBE, rev-vdW-DF2 and HSE06 are single points on the r²SCAN+rVV10 structures and lattice, and of those only rev-vdW-DF2 has dispersion. The cell keeps the untreated lattice, so a modified layer can be strained. Energies have no zero-point, thermal or spin–orbit terms, and none is a barrier. Each slab's energy had a search for lower electronic states, spin-polarised ones included (a lighter one in HSE06). Each gas is the lowest of a few shapes, in each functional's own lowest spin, which needn't be the measured ground state.", "starting_surface": "Mg₃₆H₂₄O₄₈, over 91.5 Å². The slab was cut from the bulk crystal, with 3 layers of Mg, of which the lowest is held. Both its outer planes are of OH.", "search": "Basin hopping with short anneals, on the learned potentials PET-MAD-XS and PET-MAD-S (1.6), which have no spin, tried 5,683 structures, with the added atoms on the surface, in its bonds and beneath it. The lowest structures with other added elements were also tried here, first on a learned potential. The surface's own atoms could move, but none was added or lost beyond the exchange, which fixes only the net composition. A structure didn't count if a molecule had come off (but for a hydride that hydrogen bonds hold), if two like added atoms had bonded, if one lay among the held atoms, or if it stood over 6 Å above the starting top. DFT calculated 1 of them and relaxed 1, with PET-MAD-S choosing the optimiser's steps. The lowest in this cell needn't be the real surface's form, nor one that it can reach.", "known_errors": "This surface's values haven't been checked against measurements. On elemental metals, r²SCAN+rVV10 overbound 14 measured adatoms by a mean 12% of their bonds (0.41 eV), and RPBE erred by 5%. Against nine measured enthalpies of reactions among main-group gases, the bare electronic energies were off by a mean 2% (0.16 eV) in r²SCAN+rVV10, 8% in RPBE, 5% in rev-vdW-DF2 and 2% in HSE06. Against four of tungsten's fluorides, which also lack spin–orbit coupling, r²SCAN+rVV10 overbound by a mean 7% (0.9 eV). Removal energies haven't been checked against measurements, and aren't etch rates. They can jump by several eV between coverages, with how well the hole heals. Of about 1,600 whose remaining atoms another calculation also reached, a fifth were over 10% lower with the rest in its lowest known form. RPBE's removal energies can be far below the others'. In one test each on Si, TiN and HfO₂, relaxing the slabs in RPBE at its own volume raised them by 1, 5 and 19% (up to 0.65 eV), which closed under a fifth of that difference. A second search, twice as hard and from another seed, ended over 0.05 eV a cell above or below the first in 3 of 78 plain overlayers, and in 33 of 76 rebuilt layers. Those 33 differed by a median 3% of the mean reaction energy (0.04 eV), and four by over 10%. On the same structures and one k-point, VASP differed from our DFT code by a mean 0.7% in both 173 reaction energies (0.01 eV) and 100 removal energies (0.03 eV).", "lowest_structure_in_r²SCAN+rVV10": "The added atoms lie on the surface, and break none of its back bonds.", "reaction_energies_eV (negative is downhill)": [{"reaction": "OH(surface) + HBr(g) → Br(surface) + H₂O(g)", "mean_from_the_starting_surface": {"r²SCAN+rVV10": -0.4, "RPBE": -0.3, "rev-vdW-DF2": -0.37, "HSE06": -0.44}, "methods_on_its_sign": "they agree"}, {"reaction": "OH(surface) + 1/2 Br₂(g) → Br(surface) + 1/2 O₂(g) + 1/2 H₂(g)", "mean_from_the_starting_surface": {"r²SCAN+rVV10": 1.56, "RPBE": 1.58, "rev-vdW-DF2": 1.61, "HSE06": 1.64}, "methods_on_its_sign": "they agree"}], "the_modified_layer": {"about": "All in r²SCAN+rVV10, as means over each group. For the surface's own atoms, two numbers are the values before and after the modification. Bonds are judged by distance. A back bond joins two of the starting surface's atoms, other than H and terminal groups, and counts as broken once it's 25% longer or another atom has gone into it. ICOHP (more negative for a stronger covalent bond, and not a bond energy) and the bond order ICOBI come from our DFT code's own, still provisional projection, and compare only between bonds of the same elements. Bader's charges are left out where their basins are in doubt. Löwdin's depend on the projection, and show only trends. An H on an anion can lie near enough to Mg to count as bonded to it, here and in the removals, which is only a contact.", "added_atoms": [{"atoms": "1 Br, bonded to 3 Mg", "height_over_those_Å": 2.34, "Bader_charge_e": -0.85, "Löwdin_charge_e": -0.68, "Br–Mg": {"length_Å": 2.941, "ICOHP_eV": -0.63, "ICOBI": 0.09}}], "lowest_and_highest_added_atom_over_the_starting_top_Å": [0.28, 0.28], "mean_distance_to_the_nearest_like_added_atom_Å": {"Br": 10.28}, "the_surface's_atoms": [{"atoms": "3 Mg, bonded to 1 Br of the added atoms", "rise_Å": -0.05, "Bader_charge_e": [1.75, 1.74], "change_of_Löwdin_charge_e": -0.02, "back_bonds_an_atom": {"before": 6.0, "kept": 5.0, "lost_in_the_exchange": 1.0}, "kept_back_bonds": {"to": "O", "length_Å": [2.068, 2.036], "ICOHP_eV": [-1.42, -1.46], "ICOBI": [0.136, 0.148]}}], "broken_back_bonds_in_the_cell": 0}, "levels_eV": {"about": "The edges are the highest filled and lowest empty levels on the mesh, from the vacuum over the top face. The whole slab's are often states of its untreated back, so the upper half's take only levels with a third or more of their weight above about the starting slab's middle, and can jump by 1 eV or more as a level crosses that share. They are a thin slab's, which may be surface states, and aren't the bulk's ionisation energy or electron affinity.", "edges": {"r²SCAN+rVV10": {"before": {"whole_slab": [-3.83, -0.58], "upper_half": [-3.83, -0.58]}, "after": {"whole_slab": [-5.18, -1.92], "upper_half": [-5.18, -0.89]}}, "HSE06": {"before": {"whole_slab": [-4.51, -0.66], "upper_half": [-4.51, -0.66]}, "after": {"whole_slab": [-5.89, -2.03], "upper_half": [-5.89, -0.94]}}}, "rise_of_the_vacuum_level_over_the_held_atoms'_potential": {"r²SCAN+rVV10": 1.37, "RPBE": 1.32, "rev-vdW-DF2": 1.32, "HSE06": 1.39}}, "other_structures": {"others_that_r²SCAN+rVV10_relaxed_to_within_0.01_to_0.2_eV_a_cell": 0}, "structure": {"about": "Relaxed in r²SCAN+rVV10, in Cartesian Å, and without its 60 deepest atoms.", "cell": [[10.276, 0.0, 0.0], [-5.138, 8.899, 0.0], [0.0, 0.0, 28.0]], "added": ["Br 3.42 8.90 11.17"], "others": ["H 3.42 2.97 10.89", "H -1.72 5.93 10.89", "H -1.72 8.90 10.89", "H 0.85 4.45 10.89", "H 6.00 4.44 10.89", "H 1.01 7.52 10.85", "H 6.15 1.37 10.85", "H 3.44 6.12 10.85", "H 8.58 2.77 10.85", "H 5.81 7.50 10.85", "H 0.67 1.39 10.85", "O 3.42 2.96 9.94", "O -1.71 5.93 9.94", "O -1.71 8.90 9.94", "O 0.86 4.45 9.94", "O 5.99 4.45 9.94", "O 0.85 1.48 9.92", "O 6.00 1.47 9.92", "O 5.99 7.41 9.92", "O 8.57 2.96 9.92", "O 0.86 7.42 9.92", "O 3.43 5.93 9.92", "Mg 4.27 1.48 8.90", "Mg -0.87 7.41 8.90", "Mg 1.72 2.97 8.90", "Mg -0.86 4.45 8.90", "Mg 4.28 4.44 8.90", "Mg -3.42 5.92 8.90", "Mg 1.71 5.93 8.89", "Mg 6.85 2.97 8.89", "Mg -3.42 8.90 8.89", "Mg 4.31 7.35 8.83", "Mg 1.64 8.90 8.83", "Mg -0.82 1.54 8.83", "O 2.58 7.44 7.69", "O 7.72 1.45 7.69", "O 5.10 8.90 7.69", "O 5.14 2.96 7.66", "O 0.00 5.94 7.66", "O 2.56 1.48 7.66", "O 7.71 4.44 7.66", "O -2.58 7.41 7.66", "O 2.57 4.45 7.66", "O -0.01 8.90 7.64", "O 5.14 5.92 7.64", "O 0.00 2.97 7.64"]}, "run_times": ["r²SCAN+rVV10 relaxation of the starting surface in our DFT code, with other functionals' single points (108 atoms): 1,101 s on 16 vCPUs (Intel Xeon).", "r²SCAN+rVV10 relaxations of a gas in our DFT code, with other functionals' single points, 5 runs (2 to 3 atoms): 29 to 800 s each on 8 vCPUs (AMD EPYC).", "relaxations with the treatment undone, on the learned potential PET-MAD-S (1.6): 88 s on 16 vCPUs (AMD EPYC).", "HSE06 single points in our DFT code, from r²SCAN+rVV10's states (108 atoms): 706 s on 32 vCPUs (AMD EPYC 9755).", "basin hopping on the learned potentials PET-MAD-XS and PET-MAD-S (1.6), 2 runs (107 atoms): 843 to 1,424 s each on 16 vCPUs (AMD EPYC).", "r²SCAN+rVV10 relaxations of a coverage's candidates in our DFT code, with other functionals' single points (107 atoms): 266 s on 16 vCPUs (AMD EPYC).", "relaxations with a learned potential, and not DFT (107 atoms): 1 s on one shared H100.", "a look for atoms to remove, on the learned potential PET-MAD-S (1.6): 1 s on 16 vCPUs (Intel Xeon).", "HSE06 single points in our DFT code, from r²SCAN+rVV10's states (107 atoms): 29 s on one H100."]}